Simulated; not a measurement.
{"formula": "TlMnMoF6", "space_group": "P-31c", "property": "electric field gradients and quadrupole couplings", "method": {"name": "r²SCAN+U (U = 1.7 eV on Mn and 2.7 eV on Mo)", "program": "dft", "known_error": "In our tests on 74 crystals, none a known magnet or with a U, 83 quadrupole couplings lay typically 10% from the measured ones, but small ones can be far off, and in four salts with nearly degenerate d orbitals Fe's Mössbauer splittings were mostly 1.6 to 3 times too large."}, "notes": ["The gradients are for atoms at rest. Vzz is the tensor's principal value of largest size. A coupling is the size of eQVzz/h, for the isotope's tabulated quadrupole moment Q (Stone, IAEA, INDC(NDS)-0833, 2021).", "Spin–orbit coupling is left out, which can move the gradients at and beside Tl. In our tests it moved some heavy elements' by next to nothing, and Bi's in Bi₂Se₃ by over half.", "We haven't compared a gradient at Tl with measurement, so the known error doesn't cover it.", "The gradients are those of the magnetic state, whose order, uneven filling of the orbitals or slight distortion can give a site a gradient or an asymmetry that the structure's symmetry forbids. Where it makes a site's atoms differ, the largest is given. An NQR line leaves out the hyperfine field of that order, which would split it.", "The remaining notes are on the crystal's structure and ground state.", "The gap in r²SCAN+U may be too narrow, but a U on Mo or W can also open a gap in a crystal that is really a metal.", "r²SCAN+U can choose the wrong magnetic order, or give one to a crystal that really has none."], "caution": "Some of these results are doubtful; see the notes after them.", "values": {"sites": {"Tl": {"Vzz_1e21_V_per_m2": -5.25, "asymmetry": 0.0}, "Mn": {"Vzz_1e21_V_per_m2": 2.35, "asymmetry": 0.0, "Vzz_axis": "along c", "isotope": "55Mn", "quadrupole_coupling_size_MHz": 18.8, "highest_NQR_line_MHz": 5.63}, "Mo": {"Vzz_1e21_V_per_m2": 2.37, "asymmetry": 0.0, "isotope": "95Mo", "quadrupole_coupling_size_MHz": 1.26, "highest_NQR_line_MHz": 0.379}, "F": {"Vzz_1e21_V_per_m2": 6.32, "asymmetry": 0.88}}}, "structure": {"cell": {"a": 5.669, "c": 11.716}, "sites": [["Tl", "2b", 0, 0, 0], ["Mn", "2c", "1/3", "2/3", 0.25], ["Mo", "2d", "2/3", "1/3", 0.25], ["F", "12i", 0.0078, 0.3735, 0.6566]], "relaxed_in": "r²SCAN+U (U = 1.7 eV on Mn and 2.7 eV on Mo)", "starting_structure": "a calculated one from the Alexandria database"}, "ground_state": {"method": "r²SCAN+U", "program": "dft", "energy_above_hull_meV_per_atom": 30, "magnetic_order": "ferromagnetic", "kind_of_order_is_decided_in_this_method": false}, "notes_on_the_results": {"notes": ["By Löwdin's projections, Mn's d orbitals hold 5.19 electrons, and dxy + dx²−y² − (dxz + dyz)/2 − dz² is +0.02, with z along the axis of Vzz. These counts move charge from anions to cations, so they compare only between sites with like neighbours, and to about 0.03 electron. A positive imbalance makes Vzz more positive, but uneven p orbitals, which aren't counted, often outweigh it.", "Where the asymmetry is near 1, Vzz's sign and axis say little.", "The remaining notes are on the crystal's structure and ground state.", "The magnetic order is undecided, since the lowest states are too close to rank with confidence.", "The gap depends on the order: in r²SCAN+U and on the same k-points, another state, with opposed spins and no net moment, has a gap that is 0.22 eV wider."]}, "run_times": {"this_property": ["r²SCAN+U single point with electric field gradients (18 atoms, 150 k-points, spin-polarised): 26 s on 16 vCPUs (Intel Xeon).", "r²SCAN+U single point (18 atoms, 150 k-points, spin-polarised): 17 s on 16 vCPUs (AMD EPYC).", "Together these used 11 vCPU-minutes."]}}